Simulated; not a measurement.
{"formula": "Sc4HfAu5", "space_group": "P4/mmm", "property": "Mössbauer parameters", "of": {"nucleus": "197Au"}, "method": {"name": "r²SCAN", "program": "dft", "known_error": "Those of linear gold(I) were 11 to 38% too small, and those of square-planar gold(III) up to 1.9 mm/s off, most of all where the measured one is near zero. These runs use the DFT code's usual PAW data, as the ground state did."}, "notes": ["The hyperfine field rests on the calculated magnetic order, leaves out its orbital and dipolar parts, which can be as large, and isn't given as a value. It has hardly been tested at this nucleus, and may be several times off.", "Spin–orbit coupling is left out, which can move the gradients at and beside Hf and Au. In our tests it moved some heavy elements' by next to nothing, and Bi's in Bi₂Se₃ by over half.", "The gradients are those of the magnetic state, whose order, uneven filling of the orbitals or slight distortion can give a site a gradient or an asymmetry that the structure's symmetry forbids.", "The line was fitted to shifts from −1.47 to +2.45 mm/s, so one outside that range may be further off."], "caution": "Some of these results are doubtful; see the notes after them.", "values": {"sites": {"Au1": {"isomer_shift_mm_per_s": null, "quadrupole_splitting_mm_per_s": null, "contact_hyperfine_field_T": null}, "Au2": {"isomer_shift_mm_per_s": null, "quadrupole_splitting_mm_per_s": 0.04, "contact_hyperfine_field_T": null}, "Au3": {"isomer_shift_mm_per_s": null, "quadrupole_splitting_mm_per_s": 0.04, "contact_hyperfine_field_T": null}}}, "structure": {"cell": {"a": 3.368, "c": 17.083}, "sites": [["Sc", "2g", 0, 0, 0.2013], ["Sc", "2g", 0, 0, 0.4004], ["Hf", "1a", 0, 0, 0], ["Au", "1d", 0.5, 0.5, 0.5], ["Au", "2h", 0.5, 0.5, 0.1008], ["Au", "2h", 0.5, 0.5, 0.3008]], "relaxed_in": "r²SCAN", "starting_structure": "a calculated one from the Alexandria database"}, "ground_state": {"method": "r²SCAN", "program": "dft", "energy_above_hull_meV_per_atom": 36, "magnetic_order": "ferromagnetic", "kind_of_order_is_decided_in_this_method": false}, "notes_on_the_results": {"notes": ["The parameters are for atoms at rest. Velocities are for the γ ray of 77.3 keV. The splitting has the sign of eQVzz, for the ground level's tabulated quadrupole moment Q of +547 mb (Stone, IAEA, INDC(NDS)-0833, 2021). A site's number counts its element's sites in the structure's order.", "At Au1 the isomer shift comes out as +5.73 mm/s.", "At Au1 the calculation gives a quadrupole splitting of 0.00 mm/s, from Vzz = −0.010 along c and η = 0 (a coarser mesh of k-points changes it by 0.01 mm/s), with Vzz in 10²¹ V/m². The mesh changes the quadrupole splitting by more than its size, so it isn't given as a value.", "At Au1 the calculation gives a contact hyperfine field of −0.2 T, counted as positive along the crystal's net spin moment.", "At Au2 the isomer shift comes out as +5.48 mm/s.", "At Au2, a coarser mesh of k-points changes the quadrupole splitting by 0.02 mm/s.", "So its gradient, in 10²¹ V/m², isn't given as a value: Vzz = +0.33 along c and η = 0.", "At Au2 the calculation gives a contact hyperfine field of −19.9 T, counted as positive along the crystal's net spin moment.", "At Au3 the isomer shift comes out as +5.74 mm/s.", "At Au3, a coarser mesh of k-points changes the quadrupole splitting by 0.03 mm/s.", "So its gradient, in 10²¹ V/m², isn't given as a value: Vzz = +0.40 along c and η = 0.", "At Au3 the calculation gives a contact hyperfine field of +0.3 T, counted as positive along the crystal's net spin moment.", "By Löwdin's projections in the DFT code, Au1's d orbitals hold 9.60 electrons, and dxy + dx²−y² − (dxz + dyz)/2 − dz² is 0.00, with z along the axis of Vzz; Au2's d orbitals hold 9.56 electrons, and dxy + dx²−y² − (dxz + dyz)/2 − dz² is +0.01, with z along the axis of Vzz; Au3's d orbitals hold 9.60 electrons, and dxy + dx²−y² − (dxz + dyz)/2 − dz² is 0.00, with z along the axis of Vzz. These counts move charge from anions to cations, so they compare only between sites with like neighbours, and to about 0.03 electron. A positive imbalance makes Vzz more positive, but uneven p orbitals, which aren't counted, often outweigh it.", "The isomer shift is against a source in Pt, from the density at the nucleus by a straight line that is fitted to the measured shifts of 12 sites. It misses those by nearly a fifth of their range, so the shift isn't given as a value.", "The remaining notes are on the crystal's structure and ground state.", "The magnetic order is undecided, since the lowest states are too close to rank with confidence. DFT often gives a metal weak moments that the real one lacks, so this one's may not be real."]}, "run_times": {"this_property": ["r²SCAN single point with electric field gradients (10 atoms, 2,028 k-points, spin-polarised): 48 s on 16 vCPUs (AMD EPYC).", "r²SCAN single point with electric field gradients on a coarser k-mesh as a check (10 atoms, 968 k-points, spin-polarised): 5.1 min on 4 vCPUs (Intel Xeon).", "r²SCAN single point (10 atoms, 484 k-points, spin-polarised): 34 s on 16 vCPUs (AMD EPYC).", "Together these used 42 vCPU-minutes."]}}